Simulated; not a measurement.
{"formula": "MgZnO2", "space_group": "Pmc2_1", "property": "a dopant's or impurity's charge states, levels and formation energy", "of": {"defect": "C on Mg's site"}, "series": ["Guests on Mg's site in MgZnO2 (Pmc2_1)", "C on Mg's site in different crystals"], "results": {"r²SCAN": {"method": {"name": "r²SCAN supercell at one k-point, searched from several starting structures in PBEsol, corrected for its size, and set against HSE06's band edges, with the energies of the states that are stable or nearly so from a larger supercell of 160 atoms", "program": "VASP 6.6.1 for the supercells and the alignment of the band edges, and our DFT code for the host's permittivities, gap in HSE06 and competing phases, with our own scripts for the search, the relaxations and the size correction", "known_error": "As it's run here, against 16 measured levels of s and p elements on a site (12 in Si or Ge), this method was 0.09 eV off on average, or 7% of the gap (34% at worst), where guessing mid-gap is 31% off. That passed our mark. It gave no value for 2 more. The tests of the method as it's run here weren't blind: the calculation, and our rules for which values count, were refined after results on those cases had been seen, though nothing was fitted to them. Formation energies were checked only for 8 interstitial 3d metals in Si, and were 0.43 eV (16%) from measured ones on average, and mostly too low.", "formation_energies": "They are VASP's, all lowered by 0.23 eV, which is our DFT code's difference from it on single points at a charge of +2, each with its own elements. That is because VASP's PAW files here are lighter."}, "values": {"host_band_gap_in_HSE06_eV": 3.87, "stable_charges": [2, 0], "further_charges_may_be_stable": true, "transition_levels": [{"charges": "+2/0", "above_valence_band_eV": 3.3, "below_conduction_band_eV": 0.57}], "formation_energy_with_fermi_level_at_valence_band_top_eV": {"+2": -1.97, "0": 4.62}, "formation_energy_with_fermi_level_in_mid_gap_eV": 1.89, "growth_for_these_energies": {"favours_the_defect": "most", "chemical_potentials_from_elements_at_0_K_eV": {"C": 0.0, "Mg": -3.4}, "in_equilibrium_with": ["the phases into which the crystal would decompose, in its place", "elemental C", "solid MgCO₃ from the Materials Project", "solid MgO from the Materials Project"]}}, "bader_charges": {"method": "Bader's partition of r²SCAN's density in our DFT code, on VASP's structures and spins, in units of e. They are usually much smaller than formal charges.", "by_the_cell's_charge": {"+2": {"guest": 1.95, "atom_that_it_replaces": 1.74, "nearest_neighbours": [{"element": "O", "count": 4, "mean_charge": -1.25, "in_the_perfect_crystal": -1.5}]}, "0": {"guest": 1.22, "atom_that_it_replaces": 1.74, "nearest_neighbours": [{"element": "O", "count": 2, "mean_charge": -1.33, "in_the_perfect_crystal": -1.5}]}}}, "second_code": {"method": "Our DFT code repeated the stable states in r²SCAN as single points on VASP's structures and spins, with its own PAW files and its own energies of the elements. It then searched each for a lower electronic state, with the spin free and the atoms held. The structures, the band edges, any change in a larger supercell and any hydrogen-like estimate are taken from the first calculation, so those aren't checked.", "formation_energy_from_the_elements_in_mid_gap": {"VASP_eV": 5.53, "dft_eV": 5.3, "difference_as_percent": -4.2}, "search_by_charge": {"+2": "It found no state more than 0.05 eV lower.", "0": "It found no state more than 0.05 eV lower."}}}, "HSE06": {"method": {"name": "HSE06 supercell at one k-point, with the atoms relaxed from where r²SCAN left them after a search in PBEsol, and corrected for its size, with r²SCAN's changes of energy in a larger supercell of 160 atoms", "program": "Our DFT code, after the semilocal runs in VASP 6.6.1, with our own scripts for the search, the relaxations and the size correction", "known_error": "As it's run here, against 18 measured levels of s and p elements on a site (13 in Si or Ge), this method was 0.08 eV off on average, or 9% of the gap (36% at worst), and mostly too high, where guessing mid-gap is 32% off. That passed our mark. The tests of the method as it's run here weren't blind: the calculation, and our rules for which values count, were refined after results on those cases had been seen, though nothing was fitted to them."}, "values": {"host_band_gap_eV": 3.87, "stable_charges": null, "transition_levels": [{"charges": "+2/0", "above_valence_band_eV": null, "below_conduction_band_eV": null}]}}, "DD-RSH-CAM": {"method": {"name": "DD-RSH-CAM supercell at one k-point, with the atoms relaxed from where r²SCAN left them after a search in PBEsol, and corrected for its size, with r²SCAN's changes of energy in a larger supercell of 160 atoms", "program": "Our DFT code, after the semilocal runs in VASP 6.6.1, with our own scripts for the search, the relaxations and the size correction", "known_error": "As it's run here, against 16 measured levels of s and p elements on a site (13 in Si or Ge), this method was 0.10 eV off on average, or 10% of the gap (42% at worst), and mostly too high, where guessing mid-gap is 31% off. That passed our mark. It gave no value for 2 more. The tests of the method as it's run here weren't blind: the calculation, and our rules for which values count, were refined after results on those cases had been seen, though nothing was fitted to them."}, "values": {"host_band_gap_eV": 5.73, "stable_charges": null, "transition_levels": [{"charges": "+2/0", "above_valence_band_eV": null, "below_conduction_band_eV": null}]}}}, "agreement": "This defect has settled charges or levels only in r²SCAN, so no other functional confirms them.", "formation_energy_from_the_elements_in_mid_gap": {"about": "The guest comes from its element at 0 K, and any atom that it replaces returns to its own, so no compound limits their chemical potentials. The Fermi level is in the middle of HSE06's gap, and each method has its own lowest charge there. The elements have r²SCAN's structures and magnetic orders in each method, but for weak moments and moves worth under 0.05 eV, and any change that r²SCAN found in a larger supercell is added in each. Unless it's noted otherwise, the r²SCAN and rev-vdW-DF2 values are VASP's, shifted by our DFT code's difference from it on single points in r²SCAN. The HSE06 value comes from the same code and supercells as its levels, with no dispersion forces. The rev-vdW-DF2 value comes from single points in VASP on r²SCAN's structures and spins, at each charge within 0.5 eV of the lowest in r²SCAN. HSE06's and rev-vdW-DF2's formation energies haven't been checked against measurements. The shift of VASP's values is 0.23 eV downwards.", "r²SCAN": {"program": "VASP, shifted towards our DFT code", "charge": 2, "energy_eV": 5.3}, "HSE06": {"program": "our DFT code", "charge": 2, "energy_eV": 4.78, "by_charge_with_fermi_level_at_valence_band_top_eV": {"+2": 0.91}}, "rev-vdW-DF2": {"program": "VASP, shifted towards our DFT code", "charge": 2, "energy_eV": 4.7}, "agreement": {"on_the_sign": "they agree", "spread_eV": 0.6, "spread_as_percent_of_the_mean_size": 12}}, "explaining_quantities": {"about": "These are for the first supercell, and the charges that came out stable, except those whose energy is only an estimate. Each functional relaxes from the last one's structure, and stops once it's predicted to gain under 8 meV more (16 in r²SCAN, after its first step), so distances may be a few hundredths of an Å off its own minimum, or still the last one's. One k-point can split bonds that should be equal, by as much as 6% for a soft centre in a narrow gap, and so a splitting of that size doesn't show a real distortion. A guest's move off its site may be false too. Orbitals are Kohn–Sham ones at the supercell's one k-point, which misses the band edges, and count from that functional's own valence-band top with no correction for the cell's charge, so they aren't transition levels. The nearest atoms needn't all be bonded.", "host_band_edges_on_r²SCAN's_structure_with_the_mean_potentials_aligned": {"r²SCAN": {"valence_band_top_eV": 0.0, "conduction_band_bottom_eV": 2.66}, "HSE06": {"valence_band_top_eV": -0.92, "conduction_band_bottom_eV": 2.95}}, "host_static_permittivity_in_r²SCAN_principal_values": [6.5, 6.9, 7.7], "r²SCAN": {"moments_and_shares": "within VASP's atomic spheres", "nearest_atoms_of_the_replaced_atom_Å": {"O": [1.96, 1.96, 1.97, 1.97]}, "by_charge": {"+2": {"no_atom_moved_in_this_functional": true, "nearest_atoms_Å": {"O": [1.42, 1.44, 1.44, 1.44]}, "guest_off_its_site_Å": 0.04, "largest_move_of_a_host_atom_Å": 0.54, "the_cell's_moment_μB": 0, "highest_filled_orbital": {"eV": -0.17, "percent_on_the_guest": 0}, "lowest_empty_orbital": {"eV": 3.2, "percent_on_the_guest": 1}}, "0": {"nearest_atoms_Å": {"O": [1.3, 1.3], "Zn": [2.03], "Mg": [2.75]}, "guest_off_its_site_Å": 1.47, "largest_move_of_a_host_atom_Å": 1.01, "the_cell's_moment_μB": 0, "highest_filled_orbital": {"eV": 0.84, "percent_on_the_guest": 14}, "lowest_empty_orbital": {"eV": 3.42, "percent_on_the_guest": 2}}}}, "HSE06": {"moments_and_shares": "Hirshfeld's and Voronoi's, in our DFT code", "nearest_atoms_of_the_replaced_atom_Å": {"O": [1.96, 1.96, 1.97, 1.98]}, "by_charge": {"+2": {"is_settled": false, "nearest_atoms_Å": {"O": [1.42, 1.43, 1.44, 1.44]}, "guest_off_its_site_Å": 0.04, "largest_move_of_a_host_atom_Å": 0.55, "the_cell's_moment_μB": 0, "highest_filled_orbital": {"eV": -0.15, "percent_on_the_guest": 0}, "lowest_empty_orbital": {"eV": 4.47, "percent_on_the_guest": 1}}, "0": {"is_settled": false, "nearest_atoms_Å": {"O": [1.29, 1.3], "Zn": [2.05], "Mg": [2.75]}, "guest_off_its_site_Å": 1.46, "largest_move_of_a_host_atom_Å": 1.02, "the_cell's_moment_μB": 0, "highest_filled_orbital": {"eV": 1.1, "percent_on_the_guest": 26}, "lowest_empty_orbital": {"eV": 4.68, "percent_on_the_guest": 1}}}}, "DD-RSH-CAM": {"moments_and_shares": "Hirshfeld's and Voronoi's, in our DFT code", "nearest_atoms_of_the_replaced_atom_Å": {"O": [1.96, 1.96, 1.96, 1.97]}, "by_charge": {"+2": {"is_settled": false, "nearest_atoms_Å": {"O": [1.4, 1.42, 1.42, 1.42]}, "guest_off_its_site_Å": 0.04, "largest_move_of_a_host_atom_Å": 0.56, "the_cell's_moment_μB": 0, "highest_filled_orbital": {"eV": -0.19, "percent_on_the_guest": 0}, "lowest_empty_orbital": {"eV": 6.34, "percent_on_the_guest": 1}}, "0": {"is_settled": false, "nearest_atoms_Å": {"O": [1.27, 1.28], "Zn": [2.09], "Mg": [2.74]}, "guest_off_its_site_Å": 1.49, "largest_move_of_a_host_atom_Å": 1.03, "the_cell's_moment_μB": 0, "highest_filled_orbital": {"eV": 1.44, "percent_on_the_guest": 32}, "lowest_empty_orbital": {"eV": 6.54, "percent_on_the_guest": 1}}}}}, "structure": {"host": {"relaxed_in": "r²SCAN", "relaxed_by": "our DFT code", "cell": {"a": 3.265, "b": 5.614, "c": 5.153}, "sites": [["Mg", "2a", 0, 0.1706, 0], ["Zn", "2b", 0.5, 0.333, 0.5002], ["O", "2a", 0, 0.1638, 0.6163], ["O", "2b", 0.5, 0.3324, 0.1146]], "starting_structure": "an ordered model of a disordered alloy, made by putting other elements into a structure from the Materials Project or the Crystallography Open Database and relaxing it with the learned potential PET-OMat"}, "defect_in_r²SCAN": {"supercell_vectors_Å": [[-6.529, 5.614, 5.153], [-6.529, 5.614, -5.153], [-6.529, -5.614, 5.153]], "the_16_nearest_atoms_from_the_guest_by_charge_Å": {"+2": [["O", 0.0, -1.33, 0.48], ["O", -1.19, 0.67, 0.45], ["O", 0.0, -0.01, -1.44], ["O", 1.19, 0.67, 0.45], ["Mg", 0.0, -1.87, -2.42], ["Mg", 0.0, -1.82, 2.53], ["Zn", -1.67, 0.95, -2.48], ["Zn", 1.67, 0.95, -2.49], ["Mg", 3.19, -0.01, 0.02], ["Mg", -3.19, -0.02, 0.02], ["Zn", -1.57, 0.9, 2.64], ["Zn", 1.54, 2.81, 0.01], ["Zn", 1.57, 0.9, 2.65], ["Zn", -1.55, 2.82, 0.01], ["O", 0.0, -0.03, 3.28], ["Zn", 1.75, -2.8, -0.01]], "0": [["O", 1.13, -0.28, 0.58], ["O", -0.59, 1.13, 0.28], ["Zn", -1.04, -1.62, -0.63], ["Mg", -2.52, 1.01, -0.47], ["O", -2.7, -0.81, 0.13], ["Mg", 0.81, -0.68, 2.62], ["Zn", 2.38, -1.59, -0.46], ["Zn", -0.78, 2.0, 2.33], ["O", -0.9, -1.62, 2.68], ["O", -0.97, -1.72, -2.61], ["O", 0.71, 1.08, -3.07], ["Mg", 0.68, -0.83, -3.16], ["O", 2.53, 2.2, 0.17], ["O", 0.81, 1.21, 3.03], ["Mg", -2.55, -0.77, 2.08], ["O", -0.9, -3.47, 0.05]]}}}, "notes": {"on all the methods": ["Charges from +2 to 0 were calculated, in a supercell of 64 atoms whose images lie 10.0 Å apart. There, at one mean-value k-point, away from Γ, VASP relaxed 34 defect structures with PBEsol, and then, with r²SCAN, the best at each charge that the defect held. A relaxation stops, often at its first step in the second functional, once it is predicted to gain under 4 meV more in the first or 8 meV in the second (16 after its first step), and that gain is counted. One that runs out of steps may have up to 50 meV left. The size correction (after Kumagai and Oba) uses a static permittivity of 6.5 to 7.7 by axis. Of the structures in PBEsol, 16 began from random distortions, at charges of +2 and 0. Where PBEsol left other forms near the best there, the lowest few were relaxed in r²SCAN too. Last, one in PBEsol began from the best structure of a nearby charge. That stage, with its finds carried to nearby charges, lowered the first supercell's own state by 0.10 eV at +2 and 0.25 eV at 0. Since the first supercell's size can decide between close structures, one more of them, at a charge of +2, was relaxed in r²SCAN in a larger one too. For the charge +2 such a structure lies 0.18 eV (5% of HSE06's gap) below the earlier choice there, and 0.12 eV above it in the first supercell. It takes that one's place in both cells. A structure that was replaced didn't go on to the hybrids, in which it could be the lower.", "No run was made at a negative charge, since the search stops where PBEsol shows no level of the defect's own for more electrons, so such a state isn't ruled out.", "Only the nearest neighbours are listed, so longer bonds may be left out.", "Every value leaves out spin–orbit coupling, which in r²SCAN hardly changes the host's gap.", "The host was relaxed with its symmetry kept. On a coarser k-mesh that both codes took, VASP's gap with the supercell's PAW files differs from our DFT code's in HSE06 by −0.040 eV (−1.0%), and in DD-RSH-CAM by −0.059 eV (−1.0%). The conduction-band bottom is set by our DFT code's gap, so depths below it from VASP's cells would change by as much against VASP's own.", "DD-RSH-CAM's share of exact exchange comes from the electronic permittivity in r²SCAN, and wasn't made self-consistent. Fitted to the screening in the random-phase approximation on r²SCAN's bands, its inverse range is 1.39 Å⁻¹.", "The search can still miss a lower structure. In 91 settled defects of a random sample, twelve further random starting structures at each charge that they held lowered the least energy at some Fermi level by over 0.1 eV in 11, in r²SCAN's first supercell. The median of those falls was 0.4 eV (17% of the gap), and the largest 1.9 eV. Counting unstable charges too, 27 of 424 states fell by over 0.1 eV. This record's values include no such further random structures.", "At a charge of +2 and 0, the stage with random starts replaced the search's earlier state, for a gain of under 0.5 eV. That earlier state may not have gone on to any larger supercell or hybrid, where it could be the lower. ", "To scale any error here, 0.1 eV is 2.6% of this crystal's gap in HSE06. The tests and other runs of ours that the methods' notes cite mostly used earlier builds of the programs."], "on r²SCAN": ["Aligned by the mean electrostatic potential, HSE06's valence-band top lies 0.92 eV below r²SCAN's, and its conduction-band bottom 0.29 eV above r²SCAN's, whose gap is 2.66 eV with the supercell's settings. Unless it is said below, a deep level stays put while those edges move, so its depth changes by that edge's shift.", "With r²SCAN, VASP also relaxed the states that are stable or nearly so in a larger supercell, of 160 atoms whose images lie 13.1 Å apart, and corrected them likewise. That changed their energies by −0.03 eV at +2 and +0.23 eV at 0. The results include those changes, while the structures are the first cell's. Any other charge takes the change of the nearest one that was repeated, or of that one's earlier structure where the larger cell chose another. Counting from the valence-band top, and with the structures that the larger cell chose, the first cell alone gave (+2/0) unsettled at 3.17 eV.", "The level (+2/0) is where those two charges cross, but the charge +1 may be stable between them, since no state was found that holds its electron, but with a calculated band mass of 0.3 free-electron masses that would be bound too tightly for a hydrogen-like model. The charge of 0 may not be stable at all, since the state at a charge of +1 may lie lower.", "At a charge of +2, it has 4 O at 1.43 Å, where Mg had 4 O at 1.97 Å. At a charge of 0, it has 2 O at 1.30 Å, where Mg had 4 O at 1.97 Å (of which 2 O are now 3.33 to 3.36 Å away), and lies 1.5 Å off the site, and one O atom has moved 1.0 Å off its site.", "These energies put the crystal 51 meV per atom above its competing phases of other formulas, so it is taken as level with them, which narrows the chemical potentials' range or fixes them.", "These further numbers aren't settled. With a calculated band mass of 0.3 free-electron masses, a hydrogen-like model would bind the electron at a charge of +1 by roughly 0.34 eV, though it doesn't hold for so tight an orbit.", "O₂ is taken as no richer than at 1000 K and 1 bar, and all else is at 0 K. With the Fermi level less than 0.99 eV above the valence-band top its energy is below zero, so it would form until it had pushed the Fermi level back. No growth is in equilibrium with so unstable a crystal. ", "HSE06 often makes so wide a gap too narrow, by a few tenths of an eV or, in the widest, by over 2 eV, so levels may lie further from one edge or both than is given, and one just inside the true gap may be missed. The edges' error also passes into the formation energies of charged states, and of those with a shallow or localised carrier.", "The chemical potentials rest on energies at 0 K in r²SCAN, by our DFT code, of the elements, the host and any competing phases, each relaxed within its symmetry and searched for lower magnetic states in small cells. Those phases were picked from lists of known and predicted crystals by earlier calculations and learned potentials' estimates, so one may have been missed. Unmeasured cells that seem to be only the host with a little of the guest weren't counted."], "on HSE06": ["Our DFT code then relaxed the perfect cell and two of the defect's structures in HSE06, on the same lattice. The perfect cell's atoms moved by up to 0.01 Å, which gained 0.01 eV, and the defect's structures were given the same moves beforehand. The valence-band top and the gap of 3.87 eV are HSE06's by our DFT code for the crystal's own cell, whose atoms were relaxed likewise, but on a k-mesh and with its symmetry kept. That hardly changed the gap.", "At each structure's end our DFT code searched for a lower electronic state, with the net spin free. The atoms were held in that search, so it can miss a state that is lower only once they have moved. For the states that count it found none more than 0.03 eV lower.", "With r²SCAN, VASP also relaxed the states that are stable or nearly so in a larger supercell, of 160 atoms whose images lie 13.1 Å apart, and corrected them likewise. That changed their energies by −0.03 eV at +2 and +0.23 eV at 0. HSE06 wasn't run in that cell, and its energies at those charges are given the same changes. Any other charge takes the change of the nearest one that was repeated, or of that one's earlier structure where the larger cell chose another.", "As the Fermi level rises through the gap, the defect's charge seems to go from +2 to 0. (+2/0) isn't settled: at a charge of +1, no state was found that holds its electron, but with a calculated band mass of 0.3 free-electron masses that would be bound too tightly for a hydrogen-like model. Whatever that state's energy, the charges +2 and 0 cross 3.43 eV above the valence-band top and 0.44 eV below the conduction-band bottom. The charge of 0 may not be stable at all, since the state at a charge of +1 may lie lower. No negative state was found to be stable in the gap.", "Counting from the valence-band top, the study from r²SCAN's energies, in the same gap, has (+2/0) unsettled at 3.30 eV.", "At a charge of +2, it has 4 O at 1.43 Å, where Mg had 4 O at 1.97 Å. At a charge of 0, it has 2 O at 1.29 Å, where Mg had 4 O at 1.97 Å (of which 2 O are now 3.33 to 3.39 Å away), and lies 1.5 Å off the site, and one O atom has moved 1.0 Å off its site.", "The defect's own relaxation in HSE06 gained 0.02 eV at +2 and 0.03 eV at 0.", "HSE06 often makes so wide a gap too narrow, by a few tenths of an eV or, in the widest, by over 2 eV, so levels may lie further from one edge or both than is given, and one just inside the true gap may be missed."], "on DD-RSH-CAM": ["Our DFT code then relaxed the perfect cell and two of the defect's structures in DD-RSH-CAM, on the same lattice. The perfect cell's atoms moved by up to 0.01 Å, which gained 0.01 eV, and the defect's structures were given the same moves beforehand. The valence-band top and the gap of 5.73 eV are DD-RSH-CAM's by our DFT code for the crystal's own cell, whose atoms were relaxed likewise, but on a k-mesh and with its symmetry kept. That widened the gap by 0.01 eV. DD-RSH-CAM's share of exact exchange falls from 100% at short range to 30% at long range, which is the inverse of the crystal's electronic permittivity, and is half way between at 0.3 Å.", "At each structure's end our DFT code searched for a lower electronic state, with the net spin free. The atoms were held in that search, so it can miss a state that is lower only once they have moved. For the states that count it found none more than 0.03 eV lower.", "With r²SCAN, VASP also relaxed the states that are stable or nearly so in a larger supercell, of 160 atoms whose images lie 13.1 Å apart, and corrected them likewise. That changed their energies by −0.03 eV at +2 and +0.23 eV at 0. DD-RSH-CAM wasn't run in that cell, and its energies at those charges are given the same changes. Any other charge takes the change of the nearest one that was repeated, or of that one's earlier structure where the larger cell chose another.", "As the Fermi level rises through the gap, the defect's charge seems to go from +2 to 0. (+2/0) isn't settled: at a charge of +1, no state was found that holds its electron, but with a calculated band mass of 0.3 free-electron masses that would be bound too tightly for a hydrogen-like model. Whatever that state's energy, the charges +2 and 0 cross 4.68 eV above the valence-band top and 1.05 eV below the conduction-band bottom. The charge of 0 may not be stable at all, since the state at a charge of +1 may lie lower. No negative state was found to be stable in the gap.", "Counting from the valence-band top, the study from r²SCAN's energies, in HSE06's gap of 3.9 eV, has (+2/0) unsettled at 3.30 eV.", "At a charge of +2, it has 4 O at 1.42 Å, where Mg had 4 O at 1.97 Å. At a charge of 0, it has 2 O at 1.28 Å, where Mg had 4 O at 1.97 Å (of which 2 O are now 3.40 to 3.48 Å away), and lies 1.5 Å off the site, and one O atom has moved 1.0 Å off its site.", "The defect's own relaxation in DD-RSH-CAM gained 0.07 eV at +2 and 0.12 eV at 0.", "In our tests on oxides of Zn, Cd or main-group metals, DD-RSH-CAM's gap was usually wider than the measured one, in nine of them by 0.7 eV on average. So this gap may be too wide, and levels may lie nearer one edge or both than is given."]}, "run_times": ["HSE06 single point, with a search for lower states, in our DFT code (64 atoms): 159 s on 8 vCPUs (AMD EPYC).", "HSE06 relaxation, with a search for lower states, in our DFT code, 3 runs (64 atoms): 133 to 245 s each on 8 vCPUs (AMD EPYC).", "HSE06 band edges of the host in our DFT code (8 atoms): 12 s on 16 vCPUs (AMD EPYC).", "HSE06 relaxation of the host's own cell in our DFT code (8 atoms): 16 s on 8 vCPUs (AMD EPYC).", "HSE06 band edges of the host in our DFT code (8 atoms): 24 s on 8 vCPUs (AMD EPYC).", "DD-RSH-CAM single point, with a search for lower states, in our DFT code (64 atoms): 240 s on 8 vCPUs (AMD EPYC).", "DD-RSH-CAM relaxation, with a search for lower states, in our DFT code, 3 runs (64 atoms): 191 to 364 s each on 8 vCPUs (AMD EPYC).", "DD-RSH-CAM band edges of the host in our DFT code (8 atoms): 14 s on 16 vCPUs (AMD EPYC).", "DD-RSH-CAM relaxation of the host's own cell in our DFT code (8 atoms): 81 s on 8 vCPUs (Intel Xeon).", "DD-RSH-CAM band edges of the host in our DFT code (8 atoms): 54 s on 8 vCPUs (Intel Xeon).", "HSE06 single point of a reference in our DFT code, 2 runs (2 to 4 atoms): 24 s each on 8 vCPUs (AMD EPYC).", "r²SCAN single point, with a search for lower states, in our DFT code, 3 runs (64 atoms): 29 to 43 s each on 8 vCPUs (AMD EPYC).", "r²SCAN single point of a reference in our DFT code, 2 runs (2 to 4 atoms): 4 s each on 8 vCPUs (AMD EPYC)."]}